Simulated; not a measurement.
{"formula": "CaMnAl4SiO3(PO4)3(OH)5", "space_group": "C2/m", "property": "band gap and magnetic moments under pressure", "method": {"name": "r²SCAN+U (U = 1.7 eV on Mn), from cells of slightly less and more volume with the shape and atoms relaxed, at 0 K", "program": "dft", "known_error": "In our tests of r²SCAN on nine mostly stiff crystals without moments, the gap's dE/d ln V was on average 1.0 eV from the measured one and its dE/dP 7 meV per GPa, though a soft crystal's error per GPa can be many times that, and those tests say nothing of a magnet's slopes."}, "notes": ["The remaining notes are on the crystal's structure and ground state.", "In our tests on oxides of divalent Mn or Ni, the gap in r²SCAN with a U was mostly too narrow, by up to 1.8 eV.", "r²SCAN+U can choose the wrong magnetic order, or give one to a crystal that really has none."], "structure": {"cell": {"a": 17.171, "b": 11.471, "c": 7.319, "beta": 113.78}, "sites": [["Ca", "4g", 0, 0.2424, 0], ["Mn", "4i", 0.2134, 0, 0.9474], ["Al", "8j", 0.1176, 0.3714, 0.7707], ["Al", "8j", 0.1322, 0.1337, 0.4978], ["H", "4i", 0.173, 0, 0.3024], ["H", "4i", 0.31, 0, 0.6263], ["H", "4i", 0.3614, 0, 0.9374], ["H", "8j", 0.046, 0.2903, 0.4536], ["Si", "4i", 0.4479, 0, 0.6628], ["P", "4i", 0.0337, 0, 0.7669], ["P", "8j", 0.2097, 0.2457, 0.194], ["O", "4i", 0.0929, 0, 0.6462], ["O", "4i", 0.0957, 0, 0.9849], ["O", "4i", 0.1776, 0, 0.4383], ["O", "4i", 0.3473, 0, 0.0564], ["O", "4i", 0.3674, 0, 0.7298], ["O", "4i", 0.4056, 0, 0.418], ["O", "8j", 0.0043, 0.3835, 0.7548], ["O", "8j", 0.0228, 0.1094, 0.2828], ["O", "8j", 0.0885, 0.2585, 0.5779], ["O", "8j", 0.1384, 0.2684, 0.9863], ["O", "8j", 0.1639, 0.2241, 0.3307], ["O", "8j", 0.2306, 0.1474, 0.7391], ["O", "8j", 0.2376, 0.3617, 0.8151]], "relaxed_in": "r²SCAN+U (U = 1.7 eV on Mn)", "starting_structure": "a calculated one from the Materials Project"}, "values": {"gap_slope_with_pressure_meV_per_GPa": 25.2, "gap_slope_with_log_volume_eV": -2.75, "least_direct_gap_slope_with_log_volume_eV": -2.74, "log_moment_slope_with_log_volume": 0.01, "hydrostatic_bulk_modulus_GPa": 109}, "ground_state": {"method": "r²SCAN+U", "program": "dft", "energy_above_hull_meV_per_atom": 0, "band_gap_eV": 5.16, "magnetic_order": "antiferromagnetic"}, "notes_on_the_results": {"notes": ["With 2% less and more volume (steps of 0.02 in ln V), and the shape and atoms relaxed, in the same magnetic order, the pressure changes by +2.28 and −2.07 GPa, which is a bulk modulus of 109 GPa. Each 1% of volume changes a by 0.33%, b by 0.36% and c by 0.37%, and the angles too.", "The r²SCAN+U gap changes by +54 meV when squeezed and by −56 meV when stretched, so dE/d ln V is −2.75 eV and dE/dP is 25.2 meV per GPa.", "The gap stays direct, so the least direct gap has nearly the same slope.", "The integral of the spin density's size, which is 0.14 μB per atom, changes by −0.03% when squeezed and by +0.02% when stretched, so d ln m/d ln V is 0.01."]}, "run_times": {"this_property": ["r²SCAN+U relaxation in a fixed cell, 7 runs (70 atoms, 72 k-points, spin-polarised): from 92 s (4 steps) to 6.9 min (7 steps) on 16 vCPUs, summing to 33 min.", "r²SCAN+U single point with band energies, 3 runs (70 atoms, 72 k-points, bands at 27 k-points, spin-polarised): 59 s to 4.4 min each on 16 vCPUs, summing to 7.0 min.", "Together these used 11 vCPU-hours."]}}